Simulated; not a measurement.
{"formula": "GdTe2", "space_group": "P4/nmm", "property": "altermagnetism and spin splitting", "method": {"name": "r²SCAN+rVV10", "program": "dft", "known_error": "Its classing of a given order agreed with a second analysis for all 137 antiferromagnets in our tests, so it is as sure as the calculated order and structure."}, "notes": ["These values belong to the calculated collinear order, which may well not be the real one, and another order would have others.", "In the calculated order, spins are opposed in half of the Gd–Gd pairs at 4.44 Å and in half at 5.14 Å. The real crystal's pattern can be another.", "The values leave out spin–orbit coupling."], "caution": "The crystal's structure or ground state is in some doubt; see the notes after the results.", "structure": {"origin_choice": 2, "cell": {"a": 4.439, "c": 8.918}, "sites": [["Gd", "2c", 0.25, 0.25, 0.2715], ["Te", "2a", 0.75, 0.25, 0], ["Te", "2c", 0.25, 0.25, 0.6299]], "relaxed_in": "r²SCAN+rVV10", "starting_structure": "a calculated one from the Materials Project"}, "values": {"is_altermagnet": false, "largest_spin_moment_within_a_sphere_μB": 7.05}, "ground_state": {"method": "r²SCAN+rVV10", "program": "dft", "energy_above_hull_meV_per_atom": 6, "magnetic_order": "antiferromagnetic", "kind_of_order_is_decided_in_this_method": false}, "notes_on_the_results": {"notes": ["It isn't an altermagnet, since a translation takes one spin's atoms to the other's, which makes the two spins' bands the same at every k-point. None of the orders that were searched is one.", "The remaining notes are on the crystal's structure and ground state.", "Only estimates put some other structures of this formula higher, so one may still be lower. They rest on stored DFT results in the DFT code's r²SCAN, shifted by a fit to the scale of the DFT code's r²SCAN+rVV10. Only the shift depends on structures that a learned potential relaxed.", "The magnetic order is undecided, since the lowest states are too close to rank with confidence.", "r²SCAN+rVV10 can choose the wrong magnetic order in a metal."]}}